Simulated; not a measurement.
{"formula": "CrBr3", "space_group": "R-3", "property": "the optical frequencies, with the atoms that move in each", "method": {"name": "lattice dynamics at Γ, starting from the crystal as relaxed in vdW-DF2", "program": "VASP 6.6.1", "run_in": "vdW-DF2", "as_run": ["VASP calculated the vibrations at Γ from displacements in vdW-DF2, for the relaxed crystal, in its magnetic order."], "in_general": "The harmonic frequencies at the zone centre of the primitive cell are calculated in the ground state's own method and magnetic order, for a metal or an insulator. They leave out the longitudinal shift, anharmonicity and the rest of the zone, so they can't show that a crystal is stable. Against 15 or more crystals' measurements, r²SCAN's and HSE06's highest frequency was typically 2 or 3% off, more if soft. Our DFT code gives the force constants, or VASP the forces on displaced atoms, from which our own scripts take them. The scripts impose the crystal's symmetry and the acoustic sum rule, and find the modes.", "caveats": ["It is sometimes given in P3, a subgroup of this structure's R-3."]}, "notes": ["VASP calculated the vibrations at Γ from displacements in vdW-DF2, for the relaxed crystal, in its magnetic order."], "structure": {"cell": {"a": 6.562, "c": 18.89}, "sites": [["Cr", "6c", 0, 0, 0.1665], ["Br", "18f", -0.0208, 0.3134, 0.0887]], "relaxed_in": "vdW-DF2", "starting_structure": "a measured one from the Crystallography Open Database"}, "values": {"lowest_optical_vibration_at_Γ_in_cm⁻¹": 67, "highest_vibration_at_Γ_without_the_longitudinal_shift_in_cm⁻¹": 266}, "notes_on_the_results": {"notes": ["Optical vibrations at Γ in cm⁻¹, each with the element that has the largest share of its kinetic energy: 67 (×2, 100% Br), 76 (97% Br), 96 (100% Br), 104 (×2, 96% Br), 111 (74% Br), 126 (×2, 98% Br), 135 (×2, 87% Br), 137 (×2, 100% Br), 161 (100% Br), 164 (100% Br), 194 (74% Cr), 214 (×2, 78% Cr), 239 (×2, 85% Cr), 266 (80% Cr). In a polar crystal these are the transverse frequencies.", "Each element's frequency in cm⁻¹, if one of its atoms moved in every primitive cell, all in step, with the other atoms held, as a root mean square over sites and directions: Cr 209 and Br 122. The root mean square of all the frequencies at Γ, with the three acoustic ones as zero, is 149 cm⁻¹."]}, "run_times": {"this_calculation": ["VASP, vdW-DF2 forces in one displaced cell for Γ phonons, 8 runs (8 atoms, 100 k-points, spin-polarised): 5.5 to 7.4 min each on 16 vCPUs, summing to 54 min."]}}